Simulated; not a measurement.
{"material": "GaP₀.₃₇₅Sb₀.₆₂₅/CdS₀.₇₅Se₀.₂₅ on InP(110)", "family": "junctions between semiconductors of different families", "design": {"substrate": "InP", "face": "110", "first": "GaP0.375Sb0.625", "second": "CdS0.75Se0.25"}, "junction": "GaP₀.₃₇₅Sb₀.₆₂₅/CdS₀.₇₅Se₀.₂₅ on InP(110)", "substrate": "InP", "face": "110", "method": "VASP. Each layer is strained to the substrate's lattice and relaxed in r²SCAN+rVV10. Its band edges are HSE06's, plus the shift that spin–orbit coupling gives the valence edge in r²SCAN. A superlattice of the two, relaxed in r²SCAN, lines them up. An alloy's conduction edge is the centre of its lowest unfolded valley. Its valence edge comes from the centre of its cell's three top levels, split again by the standard three-band formula, with its parents' calculated splitting under this strain and the cell's own strength of spin–orbit coupling.", "check_against_measurements": {"summary": "Against 14 measured junctions between families, the barrier for holes missed by 0.38 eV on average and by up to 0.75. Ten have germanium or its tin alloy as one side, six of them from one laboratory, and all ten steps came out too large in size. Only two join a III–V to a II–VI, and both came out about 0.2 eV too small. The other two, with silicon and copper chloride, came out 0.6 eV too small, and silicon-rich layers were left out of these rules after that was seen. Ten were measured on (001), where the offset depends on the interface's make-up, and all were calculated on (110). Barriers for electrons missed by 0.34 on average, their changes were no better than predicting none, and the gaps weren't scored.", "properties": {"barrier for holes": {"bar": "missed, with values 0.38 eV off on average against a bar of 0.34, though its error in a change is 0.17 where predicting no change has 0.49", "least_change_taken_as_resolved": "0.65 eV"}}, "failed": {"barrier for electrons": "an error in a change of 0.34 eV, against a bar of 0.17 and 0.33 for predicting no change"}}, "limits": "The atoms are at rest and the interfaces abrupt. Each layer is taken as coherent and uniform, whether or not it could be grown so. This method's gaps are mostly too small, by up to about 0.3 eV in cubic III–V compounds, 0.5 in cubic II–VI ones and 0.9 in ZnO, so it can close a narrow gap that is really open. Real interfaces between families mix and dope each other, which is left out. Against the centre of the top levels in cells of 256 atoms, in r²SCAN without spin–orbit coupling, an alloy's valence edge was mostly within 0.04 eV, but up to 0.12 too low in alloys of very unlike anions, whose highest, partly localised level lay up to 0.18 above it. The small cell also mixes the valleys, so the conduction edge can lie 0.3 eV above the cell's lowest level, and is then uncertain by about 0.1.", "definition": "A barrier is the step in energy that a carrier meets in passing from the first layer into the second, as the mean of the superlattice's two interfaces. For electrons it is the second layer's conduction edge less the first's, and for holes the first layer's valence edge less the second's.", "barriers_eV": {"HSE06": {"electrons": -0.673, "holes": 1.483}, "HSE06 with spin–orbit coupling": {"electrons": -0.673, "holes": 1.589}}, "alignment_as_calculated": "of type II, with electrons in the second layer and holes in the first, whose edges lie 0.27 eV apart (within the method's error of touching)", "first_layer": {"material": "GaP0.375Sb0.625", "cell": "one special quasirandom structure of 32 atoms", "unstrained_a_by_Vegards_law_A": 5.856, "mean_strain_in_plane_percent": 0.5, "strain_along_growth_axis_percent": -0.21, "mean_tensile_stress_in_plane_GPa": 0.8, "mean_bond_lengths_A": {"Ga–P": 2.419, "Ga–Sb": 2.624}, "band_gap_eV": {"HSE06": 1.094, "HSE06 with spin–orbit coupling": 0.94}, "HSE06_valleys_above_conduction_edge_eV": {"Γ": [0.0], "L": [0.1, 0.13, 0.17, 0.17], "Δ": [0.4, 0.4, 0.28], "X": [0.5, 0.5, 0.32]}, "splitting_of_top_two_valence_bands_from_its_parents_under_this_strain_eV": 0.037, "small_cells_own_highest_level_above_the_valence_edge_eV": 0.059, "structure_before_relaxing": {"cell_A": [[8.323, 0.0, 0.0], [0.0, 11.77, 0.0], [0.0, 0.0, 8.257]], "symbols": ["Ga", "P", "Ga", "P", "Ga", "Sb", "Ga", "P", "Ga", "Sb", "Ga", "Sb", "Ga", "Sb", "Ga", "P", "Ga", "P", "Ga", "Sb", "Ga", "Sb", "Ga", "P", "Ga", "Sb", "Ga", "Sb", "Ga", "Sb", "Ga", "Sb"], "positions_A": [[0.0, 0.0, 1.032], [0.0, 1.471, 3.096], [2.081, 2.942, 3.096], [2.081, 4.414, 1.032], [0.0, 0.0, 5.161], [0.0, 1.471, 7.225], [2.081, 2.942, 7.225], [2.081, 4.414, 5.161], [0.0, 5.885, 1.032], [0.0, 7.356, 3.096], [2.081, 8.828, 3.096], [2.081, 10.299, 1.032], [0.0, 5.885, 5.161], [0.0, 7.356, 7.225], [2.081, 8.828, 7.225], [2.081, 10.299, 5.161], [4.161, 0.0, 1.032], [4.161, 1.471, 3.096], [6.242, 2.942, 3.096], [6.242, 4.414, 1.032], [4.161, 0.0, 5.161], [4.161, 1.471, 7.225], [6.242, 2.942, 7.225], [6.242, 4.414, 5.161], [4.161, 5.885, 1.032], [4.161, 7.356, 3.096], [6.242, 8.828, 3.096], [6.242, 10.299, 1.032], [4.161, 5.885, 5.161], [4.161, 7.356, 7.225], [6.242, 8.828, 7.225], [6.242, 10.299, 5.161]]}, "structure_after_relaxing": {"cell_A": [[8.323, 0.0, 0.0], [0.0, 11.77, 0.0], [0.0, 0.0, 8.264]], "symbols": ["Ga", "P", "Ga", "P", "Ga", "Sb", "Ga", "P", "Ga", "Sb", "Ga", "Sb", "Ga", "Sb", "Ga", "P", "Ga", "P", "Ga", "Sb", "Ga", "Sb", "Ga", "P", "Ga", "Sb", "Ga", "Sb", "Ga", "Sb", "Ga", "Sb"], "positions_A": [[0.005, 0.194, 1.205], [0.04, 1.554, 3.164], [2.081, 2.935, 3.126], [2.081, 4.327, 1.074], [0.15, 0.042, 5.026], [0.043, 1.532, 7.201], [2.081, 3.143, 7.232], [2.081, 4.334, 5.137], [0.181, 5.758, 1.043], [0.06, 7.28, 3.139], [2.081, 8.921, 3.26], [2.081, 10.38, 1.071], [0.005, 5.616, 5.136], [0.053, 7.292, 7.177], [2.081, 8.988, 7.049], [2.081, 10.398, 5.102], [4.156, 0.194, 1.205], [4.122, 1.554, 3.164], [6.242, 2.82, 3.235], [6.242, 4.357, 1.052], [4.012, 0.042, 5.026], [4.119, 1.532, 7.201], [6.242, 3.011, 7.056], [6.242, 4.329, 5.106], [3.981, 5.758, 1.043], [4.102, 7.28, 3.139], [6.242, 8.735, 3.098], [6.242, 10.38, 1.091], [4.156, 5.616, 5.136], [4.108, 7.292, 7.177], [6.242, 8.823, 7.236], [6.242, 10.364, 5.116]]}}, "second_layer": {"material": "CdS0.75Se0.25", "cell": "one special quasirandom structure of 32 atoms", "unstrained_a_by_Vegards_law_A": 5.926, "mean_strain_in_plane_percent": -0.69, "strain_along_growth_axis_percent": 0.71, "mean_tensile_stress_in_plane_GPa": -0.5, "mean_bond_lengths_A": {"Cd–S": 2.539, "Cd–Se": 2.628}, "band_gap_eV": {"HSE06": 1.904, "HSE06 with spin–orbit coupling": 1.855}, "HSE06_valleys_above_conduction_edge_eV": {"Γ": [0.0], "L": [1.97, 1.97, 1.88, 1.87], "X": [2.35, 2.35, 2.3], "Δ": [2.44, 2.45, 2.4]}, "splitting_of_top_two_valence_bands_from_its_parents_under_this_strain_eV": 0.033, "small_cells_own_highest_level_above_the_valence_edge_eV": 0.023, "structure_before_relaxing": {"cell_A": [[8.323, 0.0, 0.0], [0.0, 11.77, 0.0], [0.0, 0.0, 8.416]], "symbols": ["Cd", "S", "Cd", "S", "Cd", "S", "Cd", "S", "Cd", "S", "Cd", "S", "Cd", "Se", "Cd", "S", "Cd", "S", "Cd", "S", "Cd", "Se", "Cd", "Se", "Cd", "S", "Cd", "S", "Cd", "Se", "Cd", "S"], "positions_A": [[0.0, 0.0, 1.052], [0.0, 1.471, 3.156], [2.081, 2.942, 3.156], [2.081, 4.414, 1.052], [0.0, 0.0, 5.26], [0.0, 1.471, 7.364], [2.081, 2.942, 7.364], [2.081, 4.414, 5.26], [0.0, 5.885, 1.052], [0.0, 7.356, 3.156], [2.081, 8.828, 3.156], [2.081, 10.299, 1.052], [0.0, 5.885, 5.26], [0.0, 7.356, 7.364], [2.081, 8.828, 7.364], [2.081, 10.299, 5.26], [4.161, 0.0, 1.052], [4.161, 1.471, 3.156], [6.242, 2.942, 3.156], [6.242, 4.414, 1.052], [4.161, 0.0, 5.26], [4.161, 1.471, 7.364], [6.242, 2.942, 7.364], [6.242, 4.414, 5.26], [4.161, 5.885, 1.052], [4.161, 7.356, 3.156], [6.242, 8.828, 3.156], [6.242, 10.299, 1.052], [4.161, 5.885, 5.26], [4.161, 7.356, 7.364], [6.242, 8.828, 7.364], [6.242, 10.299, 5.26]]}, "structure_after_relaxing": {"cell_A": [[8.323, 0.0, 0.0], [0.0, 11.77, 0.0], [0.0, 0.0, 8.44]], "symbols": ["Cd", "S", "Cd", "S", "Cd", "S", "Cd", "S", "Cd", "S", "Cd", "S", "Cd", "Se", "Cd", "S", "Cd", "S", "Cd", "S", "Cd", "Se", "Cd", "Se", "Cd", "S", "Cd", "S", "Cd", "Se", "Cd", "S"], "positions_A": [[0.005, 0.012, 1.06], [0.014, 1.44, 3.157], [2.076, 2.918, 3.163], [2.073, 4.385, 1.085], [-0.001, 0.028, 5.269], [0.017, 1.439, 7.393], [2.024, 3.004, 7.387], [2.072, 4.378, 5.246], [0.003, 5.855, 1.123], [0.008, 7.374, 3.15], [2.076, 8.837, 3.16], [2.066, 10.307, 1.091], [0.058, 5.912, 5.208], [0.007, 7.359, 7.4], [2.082, 8.965, 7.387], [2.066, 10.311, 5.238], [4.158, -0.046, 1.117], [4.146, 1.449, 3.156], [6.245, 2.861, 3.108], [6.249, 4.393, 1.088], [4.163, -0.03, 5.211], [4.147, 1.444, 7.392], [6.301, 2.947, 7.449], [6.248, 4.384, 5.248], [4.158, 5.841, 1.117], [4.154, 7.372, 3.15], [6.246, 8.822, 3.166], [6.258, 10.305, 1.091], [4.101, 5.898, 5.214], [4.154, 7.358, 7.4], [6.241, 8.95, 7.383], [6.258, 10.308, 5.238]]}}, "superlattice_before_relaxing": {"cell_A": [[8.323, 0.0, 0.0], [0.0, 11.77, 0.0], [0.0, 0.0, 33.409]], "symbols": ["Ga", "P", "Ga", "P", "Ga", "Sb", "Ga", "P", "Ga", "Sb", "Ga", "Sb", "Ga", "Sb", "Ga", "P", "Ga", "P", "Ga", "Sb", "Ga", "Sb", "Ga", "P", "Ga", "Sb", "Ga", "Sb", "Ga", "Sb", "Ga", "Sb", "Ga", "P", "Ga", "P", "Ga", "Sb", "Ga", "P", "Ga", "Sb", "Ga", "Sb", "Ga", "Sb", "Ga", "P", "Ga", "P", "Ga", "Sb", "Ga", "Sb", "Ga", "P", "Ga", "Sb", "Ga", "Sb", "Ga", "Sb", "Ga", "Sb", "Cd", "S", "Cd", "S", "Cd", "S", "Cd", "S", "Cd", "S", "Cd", "S", "Cd", "Se", "Cd", "S", "Cd", "S", "Cd", "S", "Cd", "Se", "Cd", "Se", "Cd", "S", "Cd", "S", "Cd", "Se", "Cd", "S", "Cd", "S", "Cd", "S", "Cd", "S", "Cd", "S", "Cd", "S", "Cd", "S", "Cd", "Se", "Cd", "S", "Cd", "S", "Cd", "S", "Cd", "Se", "Cd", "Se", "Cd", "S", "Cd", "S", "Cd", "Se", "Cd", "S"], "positions_A": [[0.005, 0.194, 1.205], [0.04, 1.554, 3.164], [2.081, 2.935, 3.126], [2.081, 4.327, 1.074], [0.15, 0.042, 5.026], [0.043, 1.532, 7.201], [2.081, 3.143, 7.232], [2.081, 4.334, 5.137], [0.181, 5.758, 1.043], [0.06, 7.28, 3.139], [2.081, 8.921, 3.26], [2.081, 10.38, 1.071], [0.005, 5.616, 5.136], [0.053, 7.292, 7.177], [2.081, 8.988, 7.049], [2.081, 10.398, 5.102], [4.156, 0.194, 1.205], [4.122, 1.554, 3.164], [6.242, 2.82, 3.235], [6.242, 4.357, 1.052], [4.012, 0.042, 5.026], [4.119, 1.532, 7.201], [6.242, 3.011, 7.056], [6.242, 4.329, 5.106], [3.981, 5.758, 1.043], [4.102, 7.28, 3.139], [6.242, 8.735, 3.098], [6.242, 10.38, 1.091], [4.156, 5.616, 5.136], [4.108, 7.292, 7.177], [6.242, 8.823, 7.236], [6.242, 10.364, 5.116], [0.005, 0.194, 9.469], [0.04, 1.554, 11.428], [2.081, 2.935, 11.39], [2.081, 4.327, 9.338], [0.15, 0.042, 13.29], [0.043, 1.532, 15.465], [2.081, 3.143, 15.496], [2.081, 4.334, 13.401], [0.181, 5.758, 9.307], [0.06, 7.28, 11.403], [2.081, 8.921, 11.524], [2.081, 10.38, 9.335], [0.005, 5.616, 13.4], [0.053, 7.292, 15.441], [2.081, 8.988, 15.313], [2.081, 10.398, 13.366], [4.156, 0.194, 9.469], [4.122, 1.554, 11.428], [6.242, 2.82, 11.499], [6.242, 4.357, 9.316], [4.012, 0.042, 13.29], [4.119, 1.532, 15.465], [6.242, 3.011, 15.32], [6.242, 4.329, 13.37], [3.981, 5.758, 9.307], [4.102, 7.28, 11.403], [6.242, 8.735, 11.362], [6.242, 10.38, 9.355], [4.156, 5.616, 13.4], [4.108, 7.292, 15.441], [6.242, 8.823, 15.5], [6.242, 10.364, 13.38], [0.005, 0.012, 17.588], [0.014, 1.44, 19.685], [2.076, 2.918, 19.691], [2.073, 4.385, 17.613], [8.322, 0.028, 21.798], [0.017, 1.439, 23.921], [2.024, 3.004, 23.915], [2.072, 4.378, 21.774], [0.003, 5.855, 17.651], [0.008, 7.374, 19.678], [2.076, 8.837, 19.688], [2.066, 10.307, 17.619], [0.058, 5.912, 21.736], [0.007, 7.359, 23.928], [2.082, 8.965, 23.915], [2.066, 10.311, 21.766], [4.158, 11.724, 17.645], [4.146, 1.449, 19.684], [6.245, 2.861, 19.636], [6.249, 4.393, 17.616], [4.163, 11.74, 21.739], [4.147, 1.444, 23.92], [6.301, 2.947, 23.977], [6.248, 4.384, 21.777], [4.158, 5.841, 17.645], [4.154, 7.372, 19.678], [6.246, 8.822, 19.694], [6.258, 10.305, 17.619], [4.101, 5.898, 21.742], [4.154, 7.358, 23.928], [6.241, 8.95, 23.911], [6.258, 10.308, 21.766], [0.005, 0.012, 26.028], [0.014, 1.44, 28.125], [2.076, 2.918, 28.131], [2.073, 4.385, 26.053], [8.322, 0.028, 30.238], [0.017, 1.439, 32.361], [2.024, 3.004, 32.356], [2.072, 4.378, 30.214], [0.003, 5.855, 26.091], [0.008, 7.374, 28.118], [2.076, 8.837, 28.129], [2.066, 10.307, 26.059], [0.058, 5.912, 30.177], [0.007, 7.359, 32.368], [2.082, 8.965, 32.355], [2.066, 10.311, 30.206], [4.158, 11.724, 26.086], [4.146, 1.449, 28.125], [6.245, 2.861, 28.076], [6.249, 4.393, 26.057], [4.163, 11.74, 30.179], [4.147, 1.444, 32.36], [6.301, 2.947, 32.417], [6.248, 4.384, 30.217], [4.158, 5.841, 26.085], [4.154, 7.372, 28.118], [6.246, 8.822, 28.134], [6.258, 10.305, 26.059], [4.101, 5.898, 30.182], [4.154, 7.358, 32.368], [6.241, 8.95, 32.351], [6.258, 10.308, 30.206]]}, "superlattice_after_relaxing": {"cell_A": [[8.323, 0.0, 0.0], [0.0, 11.77, 0.0], [0.0, 0.0, 33.409]], "symbols": ["Ga", "P", "Ga", "P", "Ga", "Sb", "Ga", "P", "Ga", "Sb", "Ga", "Sb", "Ga", "Sb", "Ga", "P", "Ga", "P", "Ga", "Sb", "Ga", "Sb", "Ga", "P", "Ga", "Sb", "Ga", "Sb", "Ga", "Sb", "Ga", "Sb", "Ga", "P", "Ga", "P", "Ga", "Sb", "Ga", "P", "Ga", "Sb", "Ga", "Sb", "Ga", "Sb", "Ga", "P", "Ga", "P", "Ga", "Sb", "Ga", "Sb", "Ga", "P", "Ga", "Sb", "Ga", "Sb", "Ga", "Sb", "Ga", "Sb", "Cd", "S", "Cd", "S", "Cd", "S", "Cd", "S", "Cd", "S", "Cd", "S", "Cd", "Se", "Cd", "S", "Cd", "S", "Cd", "S", "Cd", "Se", "Cd", "Se", "Cd", "S", "Cd", "S", "Cd", "Se", "Cd", "S", "Cd", "S", "Cd", "S", "Cd", "S", "Cd", "S", "Cd", "S", "Cd", "S", "Cd", "Se", "Cd", "S", "Cd", "S", "Cd", "S", "Cd", "Se", "Cd", "Se", "Cd", "S", "Cd", "S", "Cd", "Se", "Cd", "S"], "positions_A": [[0.009, 0.35, 1.192], [0.039, 1.741, 3.149], [2.078, 3.124, 3.199], [2.072, 4.466, 1.176], [0.145, 0.218, 5.012], [0.04, 1.718, 7.187], [2.08, 3.33, 7.256], [2.081, 4.532, 5.177], [0.154, 5.854, 1.076], [0.056, 7.48, 3.105], [2.08, 9.114, 3.321], [2.076, 10.556, 1.156], [0.001, 5.811, 5.118], [0.051, 7.481, 7.171], [2.08, 9.173, 7.1], [2.081, 10.578, 5.161], [4.158, 0.318, 1.256], [4.123, 1.744, 3.173], [6.244, 3.004, 3.316], [6.248, 4.452, 1.131], [4.014, 0.22, 5.03], [4.121, 1.721, 7.199], [6.242, 3.209, 7.112], [6.242, 4.522, 5.163], [4.005, 5.835, 1.056], [4.107, 7.477, 3.083], [6.244, 8.951, 3.089], [6.25, 10.564, 1.051], [4.161, 5.816, 5.108], [4.109, 7.481, 7.167], [6.242, 9.009, 7.271], [6.24, 10.54, 5.139], [0.004, 0.376, 9.453], [0.041, 1.749, 11.399], [2.08, 3.13, 11.389], [2.08, 4.526, 9.348], [0.141, 0.258, 13.259], [0.02, 1.651, 15.463], [2.079, 3.202, 15.404], [2.08, 4.522, 13.408], [0.181, 5.959, 9.309], [0.064, 7.466, 11.415], [2.08, 9.113, 11.588], [2.08, 10.561, 9.384], [-0.0, 5.813, 13.422], [0.031, 7.476, 15.458], [2.08, 9.098, 15.315], [2.08, 10.609, 13.424], [4.157, 0.375, 9.458], [4.12, 1.75, 11.398], [6.242, 3.012, 11.542], [6.242, 4.56, 9.367], [4.018, 0.258, 13.253], [4.141, 1.655, 15.451], [6.243, 3.166, 15.384], [6.242, 4.515, 13.441], [3.98, 5.959, 9.306], [4.097, 7.465, 11.415], [6.242, 8.917, 11.432], [6.242, 10.556, 9.402], [4.16, 5.812, 13.424], [4.13, 7.476, 15.462], [6.242, 8.986, 15.519], [6.241, 10.583, 13.431], [-0.002, -0.136, 17.552], [0.009, 1.248, 19.691], [2.078, 2.716, 19.592], [2.082, 4.275, 17.532], [8.325, -0.143, 21.816], [0.016, 1.254, 23.939], [2.025, 2.816, 23.886], [2.07, 4.154, 21.715], [0.015, 5.796, 17.623], [0.016, 7.201, 19.733], [2.079, 8.665, 19.592], [2.08, 10.125, 17.458], [0.061, 5.697, 21.761], [0.011, 7.162, 23.934], [2.082, 8.778, 23.842], [2.065, 10.133, 21.691], [4.162, 11.632, 17.526], [4.151, 1.252, 19.658], [6.244, 2.673, 19.483], [6.24, 4.287, 17.474], [4.161, 11.569, 21.734], [4.146, 1.253, 23.924], [6.298, 2.761, 23.893], [6.249, 4.169, 21.668], [4.146, 5.805, 17.636], [4.145, 7.201, 19.755], [6.244, 8.623, 19.701], [6.241, 10.106, 17.592], [4.097, 5.675, 21.778], [4.151, 7.159, 23.938], [6.24, 8.753, 23.881], [6.259, 10.137, 21.751], [0.008, -0.177, 26.052], [0.012, 1.215, 28.178], [2.075, 2.695, 28.133], [2.073, 4.169, 26.052], [8.33, -0.176, 30.331], [0.064, 1.342, 32.439], [2.022, 3.022, 32.502], [2.067, 4.167, 30.21], [0.007, 5.651, 26.097], [0.008, 7.186, 28.115], [2.077, 8.652, 28.076], [2.067, 10.113, 26.003], [0.066, 5.703, 30.16], [0.046, 7.15, 32.381], [2.085, 8.868, 32.394], [2.066, 10.106, 30.171], [4.154, 11.54, 26.102], [4.149, 1.226, 28.172], [6.247, 2.638, 28.004], [6.251, 4.186, 25.997], [4.16, 11.533, 30.264], [4.105, 1.361, 32.408], [6.309, 2.818, 32.356], [6.249, 4.194, 30.117], [4.156, 5.636, 26.094], [4.154, 7.183, 28.116], [6.247, 8.639, 28.089], [6.256, 10.12, 26.024], [4.09, 5.68, 30.159], [4.116, 7.142, 32.369], [6.239, 8.779, 32.359], [6.261, 10.105, 30.176]]}, "run_times": ["r²SCAN+rVV10 relaxation of a strained layer in VASP, 2 runs (32 atoms): 1,489 to 1,538 s each on 16 vCPUs (AMD EPYC, Intel Xeon).", "r²SCAN and HSE06 levels of a strained layer in VASP, 2 runs (32 atoms): 2,129 to 3,352 s each on 16 vCPUs (AMD EPYC).", "r²SCAN levels of a strained layer, without and with spin–orbit coupling, in VASP, 2 runs (32 atoms): 617 to 1,097 s each on 16 vCPUs (AMD EPYC).", "r²SCAN relaxation of the superlattice in VASP (128 atoms): 3,964 s on 60 vCPUs (Intel Xeon)."]}